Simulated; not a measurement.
{"material": "amorphous Si₄₅As₆Se₄₉", "nominal_atomic_percent": {"As": 6.0, "Se": 49.0, "Si": 45.0}, "how_its_cells_were_made": "A learned potential (a NEP) cooled 6 melts of about 100 atoms (starting temperature 1200 K) at 0.7 K/ps, under 0.3 GPa, and another, PET-MAD, annealed them. VASP, in r²SCAN+rVV10 without spin, then relaxed each glass's atoms and volume at 0 K. The melts were cooled under a load, which was chosen to bring six trial glasses near their measured densities. So fast a quench leaves more disorder than a real glass has, and the composition may really crystallise or unmix.", "cell": "Number 6 of 6. One cell's values scatter about the glass's.", "atoms_in_the_cell": {"As": 6, "Se": 49, "Si": 45}, "structure": {"method": "A learned potential's quench, last relaxed in r²SCAN+rVV10 by our DFT code.", "cubic_cell_side_angstrom": 14.059, "positions_angstrom": {"As": [[0.15, 9.52, 5.0], [2.68, 1.13, 4.44], [9.62, 9.78, 7.45], [13.44, 8.6, 2.78], [13.3, 1.93, 2.06], [10.38, 8.77, 5.31]], "Se": [[7.0, 2.18, 6.99], [9.21, 13.99, 9.39], [7.74, 10.76, 3.98], [8.79, 12.92, 1.1], [12.39, 12.57, 8.52], [4.41, 4.59, 5.59], [6.19, 2.04, 3.57], [8.96, 7.56, 10.66], [3.11, 1.78, 13.01], [5.78, 5.47, 1.85], [3.19, 8.16, 2.2], [11.52, 5.34, 2.67], [3.93, 10.98, 4.39], [1.79, 11.25, 7.38], [8.91, 7.66, 2.72], [7.46, 2.51, 0.07], [9.28, 5.52, 13.65], [0.98, 8.08, 13.06], [0.77, 5.74, 8.91], [5.35, 0.23, 9.63], [12.22, 2.83, 9.25], [1.31, 2.73, 7.08], [9.51, 13.16, 6.16], [6.24, 11.57, 7.31], [11.26, 13.94, 12.4], [5.58, 13.17, 1.88], [12.0, 3.28, 5.7], [12.26, 11.85, 1.36], [3.05, 7.78, 6.58], [6.38, 10.06, 10.52], [2.48, 3.79, 2.32], [1.77, 13.13, 1.78], [7.89, 3.04, 10.62], [8.23, 4.87, 4.9], [12.19, 6.46, 10.86], [6.11, 7.01, 8.21], [3.07, 9.15, 9.93], [12.19, 3.65, 13.34], [7.37, 13.56, 12.33], [3.87, 10.45, 13.37], [6.07, 7.9, 4.57], [9.95, 10.82, 11.29], [7.5, 9.12, 13.87], [9.84, 1.55, 3.45], [11.82, 6.98, 6.08], [4.68, 7.1, 12.81], [0.89, 5.85, 4.53], [1.58, 0.06, 9.77], [11.11, 8.44, 13.85]], "Si": [[5.03, 6.72, 6.18], [6.42, 3.55, 5.26], [10.96, 1.76, 1.25], [10.91, 13.58, 0.59], [6.67, 4.0, 12.39], [13.49, 4.88, 11.95], [1.17, 7.03, 2.55], [1.79, 2.31, 9.32], [7.21, 6.28, 3.41], [3.01, 8.44, 14.02], [6.84, 12.97, 3.84], [3.31, 5.36, 11.86], [13.03, 4.16, 1.39], [12.96, 13.68, 4.62], [4.59, 9.19, 11.6], [13.15, 2.12, 7.28], [1.32, 5.79, 13.0], [9.25, 13.27, 3.37], [9.4, 13.03, 11.45], [12.03, 10.55, 5.03], [5.13, 12.61, 5.58], [12.84, 6.65, 4.05], [3.63, 0.3, 2.41], [3.68, 0.27, 6.43], [3.77, 2.32, 1.08], [12.12, 1.71, 4.04], [1.15, 13.39, 3.99], [11.11, 11.59, 6.92], [9.09, 7.6, 0.47], [4.48, 3.27, 11.82], [13.45, 13.88, 6.93], [3.91, 3.27, 9.46], [5.93, 3.16, 1.54], [7.4, 0.84, 10.46], [4.92, 1.73, 7.93], [2.97, 5.47, 9.52], [3.9, 7.41, 8.66], [8.18, 11.22, 6.19], [1.69, 13.54, 7.51], [0.09, 3.78, 10.01], [8.21, 9.42, 11.72], [1.07, 5.16, 1.15], [1.76, 11.37, 5.06], [11.47, 12.2, 3.48], [10.48, 6.9, 12.27]]}}, "density": {"method": "The volume that VASP's r²SCAN+rVV10 gave after the learned potential's quench.", "known_error": "It was about 4% under the measured density in 32 chalcogenide glasses and films.", "g_per_cm3": 3.34}, "thermal_conductivity": {"method": "Calculated by the harmonic theory of Allen and Feldman, in r²SCAN+rVV10 without spin, by our plane-wave PAW DFT code. That relaxed the cell's atoms again at its volume, to 0.003 eV/Å, and found its force constants by perturbation theory, at 300 eV and Γ. They were interpolated to 4×4×4 wavevectors, with the long-ranged forces of the Born charges. A mode's diffusivity sums its couplings to the others by the heat flux, and we gave that sum's delta function a Gaussian's standard deviation of 0.59 meV, which is four spacings of the lower half of the modes. The modes have Bose–Einstein statistics, and the structure is frozen at every temperature. Anharmonicity, the long free paths of sound waves, any electrons' heat and a film's interfaces are left out.", "known_error": "It usually reads low, and it failed its check on changes. For about 35 chalcogenide glasses and films at room temperature, it gave a median of about 0.75 of the measured value, and 0.6 to 1.15 for eight in ten. Most bulk selenides read about 0.7, as did Ge₂Sb₂Te₅, the best-measured film, while one laboratory's films and two Te-rich glasses mostly read high. It followed the changes among bulk Ge–Ga–Se glasses, but among like tellurides it did worse than assuming none. Other temperatures are unchecked, and many such glasses soften or crystallise below 600 K.", "at_300_k_w_per_m_k": 0.2, "along_x_y_and_z_at_300_k_w_per_m_k": [0.205, 0.17, 0.223], "by_temperature_w_per_m_k": {"100 K": 0.155, "150 K": 0.176, "200 K": 0.188, "250 K": 0.195, "300 K": 0.2, "400 K": 0.205, "500 K": 0.207, "600 K": 0.209}}, "dielectric_response": {"method": "Perturbation theory in r²SCAN+rVV10 by our DFT code, on one shifted k-point, with the ions' part from the harmonic modes at Γ. One soft mode can dominate that part in a cell.", "known_error": "These weren't checked against measurements, and defect levels in a quenched cell's gap can inflate them. In 99 chalcogenide cells the electronic constant was a median 6% above that of a method in VASP, and the static one 9%.", "electronic_dielectric_constant": 6.49, "static_dielectric_constant": 8.16, "mean_born_charges_e": {"As": -0.39, "Se": -1.31, "Si": 1.48}}, "run_times": ["r²SCAN+rVV10 relaxation, perturbation theory with a field and Allen–Feldman sums in our DFT code (100 atoms): 611 s on 16 vCPUs (AMD EPYC)."]}